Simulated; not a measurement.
{"formula": "Ba5Ca2Ta3O15", "space_group": "I4/m", "property": "electric field gradients and quadrupole couplings", "method": {"name": "r²SCAN", "program": "dft", "known_error": "In our tests on 74 crystals, none a known magnet or with a U, 83 quadrupole couplings lay typically 10% from the measured ones, but small ones can be far off, and in four salts with nearly degenerate d orbitals Fe's Mössbauer splittings were mostly 1.6 to 3 times too large."}, "notes": ["The gradients are for atoms at rest. Vzz is the tensor's principal value of largest size. A coupling is the size of eQVzz/h, for the isotope's tabulated quadrupole moment Q (Stone, IAEA, INDC(NDS)-0833, 2021). A site's number counts its element's sites in the structure's order.", "Spin–orbit coupling is left out, which can move the gradients at and beside Ta. In our tests it moved some heavy elements' by next to nothing, and Bi's in Bi₂Se₃ by over half.", "The gradients are those of the magnetic state, whose order, uneven filling of the orbitals or slight distortion can give a site a gradient or an asymmetry that the structure's symmetry forbids. Where it makes a site's atoms differ, the largest is given. An NQR line leaves out the hyperfine field of that order, which would split it.", "The remaining notes are on the crystal's structure and ground state.", "Without a U, r²SCAN can turn an insulating oxide or halide with moments into a metal.", "r²SCAN can give a metal moments that are too large, or that the real one lacks, and can choose the wrong order."], "caution": "Some of these results are doubtful; see the notes after them.", "values": {"sites": {"Ba1": {"Vzz_1e21_V_per_m2": -5.82, "asymmetry": 0.0, "isotope": "137Ba", "quadrupole_coupling_size_MHz": 33.2, "highest_NQR_line_MHz": 16.6}, "Ba2": {"Vzz_1e21_V_per_m2": 4.05, "asymmetry": 0.16, "isotope": "137Ba", "quadrupole_coupling_size_MHz": 23.1, "highest_NQR_line_MHz": 11.6}, "Ca": {"Vzz_1e21_V_per_m2": 1.43, "asymmetry": 0.3, "isotope": "43Ca", "quadrupole_coupling_size_MHz": 1.41, "highest_NQR_line_MHz": 0.299}, "Ta1": {"Vzz_1e21_V_per_m2": 27.4, "asymmetry": 0.0, "isotope": "181Ta", "quadrupole_coupling_size_MHz": 2098, "highest_NQR_line_MHz": 450}, "Ta2": {"Vzz_1e21_V_per_m2": 59.3, "asymmetry": 0.0, "isotope": "181Ta", "quadrupole_coupling_size_MHz": 4547, "highest_NQR_line_MHz": 974}, "Ta3": {"Vzz_1e21_V_per_m2": 36.5, "asymmetry": 0.11, "isotope": "181Ta", "quadrupole_coupling_size_MHz": 2798, "highest_NQR_line_MHz": 599}, "O1": {"Vzz_1e21_V_per_m2": 4.19, "asymmetry": 0.0, "Vzz_axis": "along c (towards a neighbouring Ta)", "isotope": "17O", "quadrupole_coupling_size_MHz": 2.59, "highest_NQR_line_MHz": 0.778}, "O2": {"Vzz_1e21_V_per_m2": -2.6, "asymmetry": 0.79, "Vzz_axis": "at right angles to c (towards a neighbouring Ta)", "isotope": "17O", "quadrupole_coupling_size_MHz": 1.61, "highest_NQR_line_MHz": 0.441}, "O3": {"Vzz_1e21_V_per_m2": 1.57, "asymmetry": 0.51, "Vzz_axis": "at right angles to c (towards a neighbouring Ta)", "isotope": "17O", "quadrupole_coupling_size_MHz": 0.969, "highest_NQR_line_MHz": 0.278}, "O4": {"Vzz_1e21_V_per_m2": -0.61, "asymmetry": 0.82, "Vzz_axis": "at right angles to c", "isotope": "17O", "quadrupole_coupling_size_MHz": 0.378, "highest_NQR_line_MHz": 0.103}, "O5": {"Vzz_1e21_V_per_m2": 4.01, "asymmetry": 0.83, "Vzz_axis": "along c", "isotope": "17O", "quadrupole_coupling_size_MHz": 2.48, "highest_NQR_line_MHz": 0.675}, "O6": {"Vzz_1e21_V_per_m2": -3.04, "asymmetry": 0.23, "Vzz_axis": "at right angles to c (towards a neighbouring Ta)", "isotope": "17O", "quadrupole_coupling_size_MHz": 1.88, "highest_NQR_line_MHz": 0.559}, "O7": {"Vzz_1e21_V_per_m2": -3.28, "asymmetry": 0.85, "Vzz_axis": "towards a neighbouring Ta", "isotope": "17O", "quadrupole_coupling_size_MHz": 2.03, "highest_NQR_line_MHz": 0.549}}}, "structure": {"cell": {"a": 13.355, "c": 8.415}, "sites": [["Ba", "4d", 0, 0.5, 0.25], ["Ba", "16i", 0.1012, 0.1987, 0.2469], ["Ca", "8h", 0.2016, 0.4005, 0], ["Ta", "2a", 0, 0, 0], ["Ta", "2b", 0, 0, 0.5], ["Ta", "8h", 0.0975, 0.6969, 0], ["O", "4e", 0, 0, 0.2466], ["O", "8h", 0.0471, 0.3272, 0], ["O", "8h", 0.0558, 0.8618, 0], ["O", "8h", 0.1278, 0.5575, 0], ["O", "8h", 0.2394, 0.74, 0], ["O", "8h", 0.3566, 0.4725, 0], ["O", "16i", 0.0967, 0.7096, 0.232]], "relaxed_in": "r²SCAN", "starting_structure": "a calculated one from the Materials Project"}, "ground_state": {"method": "r²SCAN", "program": "dft", "energy_above_hull_meV_per_atom": 40, "magnetic_order": "ferromagnetic", "kind_of_order_is_decided_in_this_method": false}, "notes_on_the_results": {"notes": ["By Löwdin's projections, O1's p orbital along the axis of Vzz holds 1.60 electrons, and the two across it 1.70 each on average; O5's p orbital along the axis of Vzz holds 1.57 electrons, and the two across it 1.68 each on average; O7's p orbital along the axis of Vzz holds 1.69 electrons, and the two across it 1.63 each on average. These counts move charge from anions to cations, so they compare only between sites with like neighbours, and to about 0.03 electron. In our tests an imbalance of under 0.2 electron followed the gradient poorly.", "At Ba1, Ba2, Ca, Ta1, Ta2 and Ta3, a coarser mesh of k-points may change the gradient by up to a quarter, or by 0.04 × 10²¹ V/m² where it is small.", "Where the asymmetry is near 1, Vzz's sign and axis say little.", "The remaining notes are on the crystal's structure and ground state.", "The magnetic order is undecided, since a rougher run with opposed spins, which are slight within the atomic spheres, ended near or below parallel spins and wasn't followed up.", "The ground state's Fermi level lies about 0.2 eV below a gap of about 4.0 eV, with 2 holes between them for every 50 atoms. A functional without exact exchange, or a high symmetry, can spread out a carrier that the real crystal traps."]}, "run_times": {"this_property": ["r²SCAN single point with electric field gradients, 2 runs (50 atoms, spin-polarised): 88 s (81 k-points) and 2.5 min (160 k-points) on 16 vCPUs (AMD EPYC).", "r²SCAN single point (50 atoms, 160 k-points, spin-polarised): 3.1 min on 16 vCPUs (AMD EPYC).", "Together these used 1.9 vCPU-hours."]}}